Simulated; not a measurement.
{"formula": "ZrS2", "space_group": "P-3m1", "property": "the optical frequencies, with the atoms that move in each", "method": {"name": "lattice dynamics at Γ, starting from the crystal as relaxed in MS2", "program": "VASP 6.6.1", "run_in": "MS2", "as_run": ["VASP calculated the vibrations at Γ from displacements in MS2, for the relaxed crystal."], "in_general": "The harmonic frequencies at the zone centre of the primitive cell are calculated in the ground state's own method and magnetic order, for a metal or an insulator. They leave out the longitudinal shift, anharmonicity and the rest of the zone, so they can't show that a crystal is stable. Against 15 or more crystals' measurements, r²SCAN's and HSE06's highest frequency was typically 2 or 3% off, more if soft. Our DFT code gives the force constants, or VASP the forces on displaced atoms, from which our own scripts take them. The scripts impose the crystal's symmetry and the acoustic sum rule, and find the modes."}, "notes": ["VASP calculated the vibrations at Γ from displacements in MS2, for the relaxed crystal."], "structure": {"cell": {"a": 3.677, "c": 6.224}, "sites": [["Zr", "1a", 0, 0, 0], ["S", "2d", "1/3", "2/3", 0.232]], "relaxed_in": "MS2", "starting_structure": "a calculated one from the Materials Project"}, "values": {"lowest_optical_vibration_at_Γ_in_cm⁻¹": 157, "highest_vibration_at_Γ_without_the_longitudinal_shift_in_cm⁻¹": 332}, "notes_on_the_results": {"notes": ["Optical vibrations at Γ in cm⁻¹, each with the element that has the largest share of its kinetic energy: 157 (×2, 59% S), 253 (×2, 100% S), 316 (100% S), 332 (59% S). In a polar crystal these are the transverse frequencies.", "Each element's frequency in cm⁻¹, if one of its atoms moved in every primitive cell, all in step, with the other atoms held, as a root mean square over sites and directions: Zr 148 and S 231. That leaves out the forces between an atom and its own copies, the nearest 3.7 Å away, so an atom that moved alone could be far faster. The root mean square of all the frequencies at Γ, with the three acoustic ones as zero, is 207 cm⁻¹."]}, "run_times": {"this_calculation": ["VASP, MS2 forces in one displaced cell for Γ phonons, 3 runs (3 atoms, 243 k-points): 33 to 36 s each on 16 vCPUs (AMD EPYC), summing to 1.7 min."]}}